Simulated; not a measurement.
{"formula": "La3BC2F2", "space_group": "Pnma", "property": "band gap", "method": {"name": "HSE06, without phonons or spin–orbit coupling", "program": "dft", "known_error": "In our tests HSE06 closed several narrow gaps, of up to 0.3 eV, and an optical one of 0.75 eV. A zero can also be false where the real crystal has a lower symmetry."}, "notes": ["The calculation keeps the crystal's symmetry, so it could miss a gap that needs orbitals or charges to order, or atoms to pair."], "values": {"band_gap_eV": 0.0}, "structure": {"cell": {"a": 13.507, "b": 3.747, "c": 11.176}, "sites": [["La", "4c", 0.124, 0.25, 0.0857], ["La", "4c", 0.3572, 0.25, 0.897], ["La", "4c", 0.3602, 0.25, 0.2646], ["B", "4c", 0.2262, 0.25, 0.5812], ["C", "4c", 0.2661, 0.25, 0.7061], ["C", "4c", 0.2706, 0.25, 0.4585], ["F", "4c", 0.0207, 0.25, 0.8917], ["F", "4c", 0.0442, 0.25, 0.2911]], "relaxed_in": "r²SCAN", "starting_structure": "a guess, made by putting other elements into another crystal's structure, and relaxing or resizing it with learned potentials"}, "ground_state": {"method": "r²SCAN", "program": "dft", "energy_above_hull_meV_per_atom": 0, "band_gap_eV": 0.0, "magnetic_order": "none"}, "run_times": {"this_property": ["HSE06 single point with band energies (32 atoms, 24 k-points, bands at 13 k-points): 59 s on 32 vCPUs (AMD EPYC)."]}}